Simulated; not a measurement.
{"formula": "Er(SO4)(OH)", "space_group": "P2_1/c", "property": "elastic stiffness", "method": {"name": "r²SCAN, from the stresses under strains of about 1% with the atoms relaxed, at 0 K", "program": "our DFT code", "known_error": "In our tests of r²SCAN on semiconductors and insulators without moments, the bulk modulus was typically 6% from the measured one (167 crystals), and the shear modulus 4%, mostly too high (57)."}, "notes": ["The constants are the independent ones, in Voigt's notation, with x along a and y in the plane of a and b.", "The first three moduli are a polycrystal's, as Hill's means of Reuss's and Voigt's bounds, and they give the sound speeds and the Debye temperature. The hydrostatic bulk modulus is a single crystal's, in the limit of zero pressure. The minimum conductivity is Cahill's estimate of what vibrations alone would carry in the same solid fully disordered, at high temperature, and isn't the crystal's.", "An elastically stable crystal can still have unstable vibrations.", "With 4f held in the core, any softening from those electrons' order or their response to a strain is left out. In our tests on 19 such crystals of trivalent lanthanides, eight of them elements, the bulk modulus was typically 4% from the measured one.", "The remaining notes are on the crystal's structure and ground state.", "Er is calculated as trivalent, with its 4f electrons held in the core, so their moment and levels are left out. Its PAW file is pslibrary's, regenerated with an added f projector that was set by agreement with VASP.", "The gap in r²SCAN is usually too narrow, but the 4f levels that are left out, above all Pr's and Tb's, can really lie inside a wide gap, and make the real one narrower still."], "values": {"bulk_modulus_GPa": 75.8, "shear_modulus_GPa": 44.7, "young_modulus_GPa": 112, "poisson_ratio": 0.25, "elastically_stable": true, "elastic_constants_GPa": {"C11": 166, "C12": 60.1, "C13": 59.0, "C22": 109, "C23": 22.8, "C33": 152, "C44": 43.0, "C55": 37.9, "C66": 55.4, "C15": -5.2, "C25": 2.9, "C35": 0.2, "C46": -9.0}, "density_g_per_cm3": 5.4, "hydrostatic_bulk_modulus_GPa": 72.7, "bulk_modulus_bounds_GPa": [72.7, 78.9], "shear_modulus_bounds_GPa": [43.1, 46.2], "universal_anisotropy_index": 0.45, "bulk_over_shear_modulus": 1.7, "young_moduli_along_x_y_z_GPa": [117, 86.4, 131], "linear_compressibilities_along_x_y_z_per_TPa": [1.67, 7.27, 4.84], "longitudinal_sound_speed_km_per_s": 5.0, "transverse_sound_speed_km_per_s": 2.88, "mean_sound_speed_km_per_s": 3.19, "debye_temperature_K": 431, "minimum_lattice_thermal_conductivity_W_per_m_K": 1.2}, "structure": {"cell": {"a": 7.894, "b": 10.875, "c": 10.858, "beta": 132.34}, "sites": [["Er", "4e", 0.2131, 0.0623, 0.3724], ["Er", "4e", 0.2779, 0.5738, 0.5901], ["H", "4e", 0.0428, 0.119, 0.879], ["H", "4e", 0.4484, 0.5868, 0.142], ["S", "4e", 0.1344, 0.1694, 0.6354], ["S", "4e", 0.411, 0.6919, 0.367], ["O", "4e", 0.0306, 0.544, 0.6303], ["O", "4e", 0.0494, 0.5935, 0.9014], ["O", "4e", 0.0991, 0.2006, 0.1592], ["O", "4e", 0.1237, 0.1703, 0.4949], ["O", "4e", 0.2323, 0.6274, 0.3528], ["O", "4e", 0.3171, 0.741, 0.2046], ["O", "4e", 0.3569, 0.1226, 0.7846], ["O", "4e", 0.4045, 0.1051, 0.0733], ["O", "4e", 0.4855, 0.0114, 0.3576], ["O", "4e", 0.4985, 0.7055, 0.9843]], "relaxed_in": "r²SCAN", "starting_structure": "a measured one from the Crystallography Open Database"}, "ground_state": {"method": "r²SCAN", "program": "our DFT code", "energy_above_hull_meV_per_atom": 0, "magnetic_order_without_4f_moments": "none"}, "run_times": {"this_property": ["Our DFT code, r²SCAN relaxation in a fixed cell for the elastic constants, 9 runs (64 atoms, 36 k-points): from 35 s (4 steps) to 1.7 min (6 steps) on 16 vCPUs (Intel Xeon), summing to 12 min."]}}